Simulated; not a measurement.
{"material": "amorphous SiO₂/largely crystalline HfO₂ with an oxide layer of 50% Ce and 50% Li", "family": "dipole layers between amorphous silica and largely crystalline hafnia", "design": {"dopant": "Li", "codopant": "Ce", "share": 50}, "added_cations_1e14_per_cm2": {"Ce": 3.63, "Li": 3.63}, "method": "Learned potentials made this structure. NEP89 quenched the two films, and PET-MAD relaxed them, and then, with every mass set to 25 u, melted the middle of the stack at 5000 K, held it at 3200 K for 4.5 ps, cooled it to 1400 K in 9 ps and then to 100 K, and relaxed it. r²SCAN at 500 eV (PAW, Γ point, dipole correction) then relaxed it for up to 12 steps, towards 0.12 eV/Å. Atoms tagged 0 stayed where the potentials put them, and those tagged 2 moved as one body. The undoped stacks' and crystalline oxides' values were calculated beforehand in the DFT code, with the same PAW files. A threshold shift is the vacuum step of a blank, which is the same stack with a layer of HfO₂, less this stack's.", "check_against_measurements": "This method missed its check: for six elements, differences between mean shifts were 0.32 V off, where 0.25 was allowed and predicting no change gives 0.44. That supports a large change's direction, and not its size. The other quantities are unchecked. No measured shift was compared for Ce. No measured shift was compared for Li.", "limits": "There is no silicon channel, gate metal or fixed charge, and the layer was put at the interface by hand. The potentials have no explicit long-range electrostatics. PET-MAD's energies favour large dipoles more than r²SCAN's do, so it probably exaggerates differences between layers. The slab's free faces can set its gap. The melt's height is fixed by an assumed volume for each oxide, which the added thickness mostly repeats.", "note": "This is one small glass. Its step scatters from glass to glass by 0.6 to 1.2 V, depending on the layer, so only the mean of many is a prediction. A state's shares are as the DFT code divides it among the atoms, and another division would give other shares.", "zero_of_the_shifts": "The blank only adds HfO₂ to HfO₂, which should shift nothing, yet its vacuum step lies 0.26 ± 0.05 V from that of the stack with no layer, for an unknown cause. So the zero of these shifts is unsure by about that much, and those from the blank were mostly more negative than the measured ones.", "threshold_shift_of_all_cells_V": {"mean": -0.729, "standard_error": 0.064, "cells": 121, "mean_from_the_stack_with_no_layer": -0.467}, "r2SCAN": {"vacuum_step_hafnia_less_silica_eV": 0.24, "slab_gap_eV": 0.965, "highest_filled_state_shares": {"Si": 0.0, "O": 0.96, "Hf": 0.04, "Ce": 0.0, "Li": 0.0}, "lowest_empty_state_shares": {"Si": 0.0, "O": 0.04, "Hf": 0.0, "Ce": 0.96, "Li": 0.0}, "threshold_shift_V": -1.644, "largest_force_left_eV_per_angstrom": 0.102, "dopants": {"Ce": {"effective_coordination_number": 4.29, "oxygen_bond_angstrom": 2.18, "share_of_its_oxygens_on_Si": 0.5, "share_of_its_oxygens_on_Hf": 0.61}, "Li": {"effective_coordination_number": 3.08, "oxygen_bond_angstrom": 1.95, "share_of_its_oxygens_on_Si": 0.42, "share_of_its_oxygens_on_Hf": 0.75}}, "Si_O_Si_bridges": 41, "oxygens_on_one_Si": 14, "O_O_bonds": 0}, "structure_from_the_learned_potentials": {"cell_angstrom": [10.5, 10.5, 28.0], "elements": "Si O Si O O Si Si O Si O O O O Si O Si O O O O Si O Si O O Si Si Si O O O O Si O O Si O O O Si O O O Si O Si O O O O O O O Si Si O O O O O O O Si Si Si O Si O O Si O O O Hf O O O Hf Hf O Hf O O O O O O O O O O Hf O O O Hf O O O Hf O O O O O Hf O O O Hf O Hf O Hf Hf O Hf O O O O O Hf Hf O Hf Hf O O O Hf O Hf Hf O O Hf O O O Hf O Hf Hf Ce O O O Ce O Ce O Li O O Ce O Li Li Li O O", "tags": "000011000110111111111010000111101010110101001101010011001110000000001100122111212212122122211111112122112221221221221211122211112212211221222111111111111111111111", "positions_angstrom": [[4.75, 7.036, 8.457], [2.42, 5.132, 5.711], [0.911, 1.338, 5.976], [9.968, 1.146, 5.207], [8.372, 0.626, 12.078], [7.416, 5.696, 9.154], [4.015, 5.354, 6.089], [6.361, 6.863, 8.667], [9.177, 10.267, 5.64], [10.123, 8.223, 9.451], [5.731, 0.622, 11.81], [8.077, 5.046, 7.81], [2.546, 4.013, 12.878], [3.399, 0.81, 10.303], [6.557, 4.755, 10.127], [2.607, 8.566, 13.645], [2.623, 4.195, 10.243], [0.641, 10.116, 11.723], [4.409, 1.082, 9.084], [2.117, 8.624, 9.44], [1.493, 4.676, 9.193], [4.184, 5.686, 7.698], [3.186, 8.379, 10.628], [8.884, 2.545, 7.922], [4.571, 6.675, 5.301], [6.017, 2.934, 6.064], [1.333, 4.062, 6.305], [7.104, 1.182, 11.257], [1.862, 0.989, 9.857], [6.668, 4.98, 13.03], [3.784, 9.845, 10.851], [9.097, 10.41, 7.28], [2.435, 3.376, 14.373], [2.568, 8.235, 5.32], [3.434, 1.888, 11.554], [8.727, 3.839, 6.949], [9.202, 4.57, 12.205], [7.023, 0.997, 9.59], [7.56, 3.459, 5.859], [9.819, 5.273, 10.897], [10.188, 4.301, 6.311], [7.252, 2.803, 11.576], [1.618, 2.688, 5.47], [0.97, 7.788, 8.673], [1.462, 6.241, 8.769], [0.522, 0.904, 10.785], [4.386, 8.223, 7.397], [0.264, 2.2, 11.7], [6.209, 0.022, 7.316], [9.795, 0.697, 9.683], [0.701, 8.116, 7.138], [10.209, 9.089, 5.12], [0.018, 4.302, 9.777], [3.287, 3.543, 11.548], [6.171, 10.5, 5.686], [0.667, 1.459, 7.576], [8.644, 6.148, 10.114], [4.81, 3.948, 11.678], [4.214, 7.309, 9.961], [5.818, 1.536, 5.224], [7.659, 10.104, 5.11], [1.819, 3.884, 7.826], [4.148, 8.184, 5.774], [5.887, 1.155, 8.426], [1.2, 8.951, 5.834], [4.926, 4.071, 5.671], [9.696, 1.158, 8.166], [5.078, 9.391, 5.185], [3.416, 2.091, 14.542], [6.381, 4.203, 11.648], [1.77, 10.483, 5.846], [5.759, 2.565, 7.635], [1.764, 4.396, 19.224], [4.282, 2.438, 22.466], [0.282, 9.441, 20.877], [6.879, 4.063, 19.24], [5.67, 9.976, 14.481], [5.551, 9.319, 18.702], [6.948, 7.688, 21.363], [4.904, 7.473, 17.485], [4.285, 5.936, 22.465], [3.139, 0.688, 22.888], [2.013, 5.991, 17.234], [5.581, 7.686, 22.835], [9.834, 4.698, 17.683], [0.284, 5.94, 20.877], [5.533, 9.44, 20.879], [6.737, 7.458, 14.71], [0.329, 4.188, 22.832], [8.058, 2.438, 21.074], [8.061, 5.938, 21.072], [2.813, 4.043, 17.565], [6.84, 7.786, 19.248], [3.083, 10.074, 13.582], [3.8, 9.846, 17.857], [10.269, 8.337, 15.778], [6.898, 5.36, 16.091], [1.468, 0.479, 19.196], [8.389, 4.188, 22.885], [0.542, 5.989, 18.618], [5.53, 2.439, 20.879], [3.141, 7.689, 22.887], [6.183, 2.173, 14.088], [9.276, 1.709, 15.883], [0.279, 2.437, 20.874], [9.534, 2.437, 22.462], [3.138, 4.188, 22.89], [4.86, 4.326, 17.636], [5.58, 4.187, 22.835], [9.537, 9.437, 22.466], [6.408, 0.642, 19.167], [9.533, 5.937, 22.462], [0.332, 0.689, 22.834], [10.111, 3.432, 16.189], [1.697, 4.188, 21.361], [2.811, 9.439, 21.075], [4.659, 0.812, 13.48], [5.533, 5.937, 20.878], [1.527, 7.778, 19.275], [9.703, 6.538, 15.227], [6.483, 9.539, 16.95], [8.391, 0.69, 22.89], [4.284, 9.438, 22.464], [6.947, 0.688, 21.364], [1.086, 9.69, 16.904], [0.164, 9.377, 18.776], [8.088, 6.029, 14.204], [9.076, 10.451, 18.294], [2.808, 2.439, 21.076], [2.811, 5.937, 21.075], [5.682, 2.5, 18.687], [5.581, 0.69, 22.836], [1.697, 0.687, 21.36], [5.345, 8.379, 15.605], [8.648, 3.98, 14.75], [8.059, 9.438, 21.081], [1.699, 7.688, 21.361], [6.656, 2.126, 16.946], [8.39, 7.685, 22.889], [0.331, 7.689, 22.833], [6.946, 4.188, 21.361], [8.587, 7.611, 12.908], [7.997, 0.433, 16.777], [2.374, 0.74, 17.536], [10.246, 8.223, 11.862], [1.465, 2.602, 16.963], [2.654, 7.902, 12.093], [3.556, 7.75, 14.712], [9.236, 2.564, 13.14], [1.047, 8.363, 14.105], [5.882, 3.664, 15.346], [3.738, 2.158, 18.184], [2.683, 6.221, 15.473], [0.452, 6.296, 11.403], [8.789, 9.546, 15.435], [6.399, 5.918, 18.238], [9.99, 7.695, 17.74], [7.562, 9.102, 13.897], [2.948, 7.77, 17.922], [8.72, 9.102, 8.743], [3.133, 4.405, 15.447], [0.806, 3.282, 14.522]]}, "structure_after_r2SCAN": {"cell_angstrom": [10.5, 10.5, 28.0], "elements": "Si O Si O O Si Si O Si O O O O Si O Si O O O O Si O Si O O Si Si Si O O O O Si O O Si O O O Si O O O Si O Si O O O O O O O Si Si O O O O O O O Si Si Si O Si O O Si O O O Hf O O O Hf Hf O Hf O O O O O O O O O O Hf O O O Hf O O O Hf O O O O O Hf O O O Hf O Hf O Hf Hf O Hf O O O O O Hf Hf O Hf Hf O O O Hf O Hf Hf O O Hf O O O Hf O Hf Hf Ce O O O Ce O Ce O Li O O Ce O Li Li Li O O", "tags": "000011000110111111111010000111101010110101001101010011001110000000001100122111212212122122211111112122112221221221221211122211112212211221222111111111111111111111", "positions_angstrom": [[4.75, 7.036, 8.457], [2.42, 5.132, 5.711], [0.911, 1.338, 5.976], [9.968, 1.146, 5.207], [8.37, 0.533, 12.003], [7.396, 5.686, 9.142], [4.015, 5.354, 6.089], [6.361, 6.863, 8.667], [9.177, 10.267, 5.64], [10.13, 8.199, 9.463], [5.734, 0.361, 11.792], [8.077, 5.046, 7.81], [2.499, 3.85, 12.847], [3.372, 0.75, 10.248], [6.608, 4.659, 10.086], [2.388, 8.397, 13.571], [2.556, 4.167, 10.236], [0.6, 9.951, 11.645], [4.394, 0.996, 9.04], [2.145, 8.632, 9.375], [1.47, 4.682, 9.174], [4.184, 5.686, 7.698], [3.132, 8.334, 10.622], [8.884, 2.545, 7.922], [4.571, 6.675, 5.301], [6.017, 2.934, 6.064], [1.333, 4.062, 6.305], [7.044, 1.056, 11.257], [1.837, 0.921, 9.826], [6.627, 4.894, 12.98], [3.684, 9.819, 10.919], [9.097, 10.41, 7.28], [2.295, 3.164, 14.306], [2.568, 8.235, 5.32], [3.494, 1.856, 11.467], [8.727, 3.839, 6.949], [9.068, 4.35, 11.959], [7.007, 0.965, 9.584], [7.56, 3.459, 5.859], [9.745, 5.249, 10.838], [10.188, 4.301, 6.311], [7.08, 2.663, 11.602], [1.618, 2.688, 5.47], [0.97, 7.788, 8.673], [1.48, 6.25, 8.79], [0.51, 0.778, 10.77], [4.386, 8.223, 7.397], [0.289, 2.079, 11.677], [6.209, 0.022, 7.316], [9.777, 0.61, 9.654], [0.701, 8.116, 7.138], [10.209, 9.089, 5.12], [-0.029, 4.343, 9.689], [3.267, 3.503, 11.5], [6.171, 10.5, 5.686], [0.667, 1.459, 7.576], [8.593, 6.196, 10.107], [4.745, 4.036, 11.581], [4.212, 7.311, 9.955], [5.818, 1.536, 5.224], [7.659, 10.104, 5.11], [1.819, 3.884, 7.826], [4.148, 8.184, 5.774], [5.887, 1.155, 8.426], [1.2, 8.951, 5.834], [4.926, 4.071, 5.671], [9.696, 1.158, 8.166], [5.078, 9.391, 5.185], [3.166, 1.818, 14.496], [6.338, 4.124, 11.599], [1.77, 10.483, 5.846], [5.759, 2.565, 7.635], [1.637, 4.26, 19.092], [4.214, 2.288, 22.303], [0.214, 9.292, 20.715], [6.778, 3.912, 19.078], [5.488, 9.878, 14.448], [5.411, 9.162, 18.575], [6.88, 7.538, 21.2], [4.717, 7.309, 17.476], [4.217, 5.787, 22.302], [3.071, 0.539, 22.725], [1.816, 5.771, 17.051], [5.513, 7.537, 22.672], [9.637, 4.581, 17.612], [0.216, 5.79, 20.714], [5.464, 9.291, 20.716], [6.417, 7.33, 14.831], [0.261, 4.038, 22.669], [7.99, 2.288, 20.911], [7.992, 5.789, 20.909], [2.662, 3.862, 17.47], [6.732, 7.662, 19.096], [2.876, 9.905, 13.572], [3.789, 9.693, 17.355], [10.091, 8.255, 15.683], [6.747, 5.112, 16.014], [1.51, 0.279, 18.99], [8.32, 4.039, 22.722], [0.391, 5.855, 18.492], [5.462, 2.29, 20.716], [3.072, 7.539, 22.724], [5.815, 2.106, 13.92], [9.064, 1.642, 15.894], [0.211, 2.287, 20.712], [9.466, 2.287, 22.299], [3.07, 4.039, 22.727], [4.698, 4.196, 17.585], [5.512, 4.037, 22.672], [9.469, 9.288, 22.303], [6.332, 0.493, 18.971], [9.465, 5.787, 22.3], [0.264, 0.54, 22.672], [9.965, 3.318, 16.139], [1.629, 4.039, 21.199], [2.742, 9.29, 20.912], [4.47, 0.608, 13.349], [5.465, 5.788, 20.715], [1.462, 7.615, 19.104], [9.508, 6.454, 15.168], [6.408, 9.33, 16.88], [8.323, 0.54, 22.727], [4.216, 9.289, 22.301], [6.879, 0.539, 21.201], [0.971, 9.545, 16.707], [0.121, 9.249, 18.638], [7.822, 5.967, 14.293], [9.019, 10.326, 18.228], [2.74, 2.29, 20.914], [2.743, 5.788, 20.912], [5.546, 2.359, 18.559], [5.512, 0.54, 22.674], [1.629, 0.538, 21.197], [5.003, 8.355, 15.619], [8.623, 3.911, 14.618], [7.991, 9.289, 20.918], [1.631, 7.539, 21.198], [6.438, 1.985, 16.78], [8.322, 7.536, 22.726], [0.263, 7.54, 22.67], [6.878, 4.039, 21.198], [8.294, 7.538, 12.928], [7.842, 0.298, 16.784], [2.29, 0.572, 17.261], [9.925, 8.188, 11.867], [1.312, 2.448, 16.84], [2.601, 7.762, 12.039], [3.27, 7.582, 14.695], [9.205, 2.511, 13.052], [0.802, 8.225, 13.942], [5.595, 3.498, 15.286], [3.632, 1.978, 17.972], [2.444, 5.979, 15.293], [0.28, 6.277, 11.497], [8.629, 9.485, 15.366], [6.243, 5.783, 18.142], [9.88, 7.579, 17.636], [7.269, 8.966, 13.986], [2.771, 7.486, 17.708], [8.823, 9.266, 8.842], [3.052, 4.182, 15.353], [0.669, 3.153, 14.433]]}, "run_times": ["melt and quench of 2 cells with the learned potential PET-MAD, 64 runs (162 atoms): 2,129 to 5,358 s each on 4 vCPUs (AMD EPYC, Intel Xeon).", "r²SCAN relaxation, 128 runs (162 atoms): 332 to 5,263 s each on 16 vCPUs (AMD EPYC, Intel Xeon).", "HSE06 single point, 4 runs (162 atoms): 456 to 1,578 s each on 16 vCPUs (AMD EPYC, Intel Xeon)."]}